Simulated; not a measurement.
{"formula": "CsTmZnSe3", "space_group": "Cmcm", "property": "point defect", "of": {"defect": "interstitial H"}, "method": {"name": "HSE06 supercell at one k-point, with the atoms held where r²SCAN+rVV10 left them after a search in PBEsol, and corrected for its size", "program": "VASP 6.6.1, with our DFT code for the band gap and the permittivities, and pydefect 0.10.1 for the correction", "known_error": "Hydrogen's levels were 0.09 eV from measured ones on average in eight semiconductors, though in wide gaps it came out deep where a shallow state is also seen."}, "notes": ["Charges from +1 to −1 were calculated, in a supercell of 48 atoms whose images lie 10.0 Å apart. There, at one mean-value k-point, away from Γ, VASP relaxed twelve defect structures with PBEsol, and then, with r²SCAN+rVV10, the best at each charge that the defect held. A relaxation stops, often at its first step in the second functional, once it is predicted to gain under 4 meV more in the first or 8 meV in the second, and that gain is counted. One that runs out of steps may have up to 50 meV left. The size correction (after Kumagai and Oba) uses a static permittivity of 6.7 to 12.2 by axis.", "Only its likeliest places were calculated, so a lower one may have been missed. Only the nearest neighbours are listed, so longer bonds may be left out.", "The remaining notes are on the crystal's structure and ground state.", "Tm is calculated as trivalent, with its 4f electrons held in the core, so their moment and levels are left out. Its PAW file is pslibrary's, regenerated with an added f projector that was set by agreement with VASP.", "Tm's empty 4f level may really lie below the conduction band, and narrow the gap.", "The gap in r²SCAN+rVV10 is usually too narrow, unless a real 4f level lies inside it."], "caution": "Some of these results are doubtful; see the notes after them.", "values": {"host_band_gap_eV": 3.07, "stable_charges": [1, -1], "transition_levels": [{"charges": "+1/-1", "above_valence_band_eV": 1.79, "below_conduction_band_eV": 1.28}]}, "structure": {"cell": {"a": 4.08, "b": 15.806, "c": 10.761}, "sites": [["Cs", "4c", 0, 0.2583, 0.25], ["Tm", "4a", 0, 0, 0], ["Zn", "4c", 0, 0.5407, 0.25], ["Se", "4c", 0, 0.946, 0.25], ["Se", "8f", 0, 0.3822, 0.5556]], "relaxed_in": "r²SCAN+rVV10", "starting_structure": "a measured one from the Crystallography Open Database"}, "ground_state": {"method": "r²SCAN+rVV10", "program": "our DFT code", "energy_above_hull_meV_per_atom": 0, "magnetic_order_without_4f_moments": "none"}, "notes_on_the_results": {"notes": ["VASP then ran HSE06 on three of the defect's structures and on the perfect cell, with the atoms held. Those are the states that were stable in r²SCAN or might become so, and the hybrid hasn't tested any other charge. The valence-band top is the perfect cell's highest level, moved by r²SCAN's step from its k-point to the true top, and the gap of 3.1 eV is HSE06's by our DFT code. The 4f electrons of Tm are held in the core, so any band edge, level or trapping that they would bring is left out.", "As the Fermi level rises through the gap, the defect's charge goes from +1 to −1. (+1/−1) lies 1.79 eV above the valence-band top and 1.28 eV below the conduction-band bottom. It takes more than one electron at once (negative U), and there the charge 0 lies 0.51 eV higher.", "Counting from the valence-band top, the study from r²SCAN+rVV10's energies, in the same gap, has (+1/−1) at 1.68 eV.", "At a charge of +1, it has 1 Se at 1.46 Å. At a charge of −1, it has 2 Zn at 1.80 to 2.12 Å and 1 Tm at 2.17 Å.", "HSE06 often makes so wide a gap too narrow, by a few tenths of an eV or, in the widest, by over 2 eV, so levels may lie further from one edge or both than is given, and one just inside the true gap may be missed."]}, "run_times": {"this_property": ["Our DFT code, r²SCAN single point, 2 runs (12 atoms): 14 s (48 k-points) and 20 s (120 k-points) on 4 vCPUs (Intel Xeon).", "Our DFT code, r²SCAN single point with band energies (12 atoms, 48 k-points, bands at 52 k-points): 13 s on 16 vCPUs (Intel Xeon).", "Our DFT code, r²SCAN single point with band energies, 2 runs (12 atoms): 13 s (48 k-points, bands at 8 k-points) and 27 s (81 k-points, bands at 4 k-points) on 4 vCPUs (Intel Xeon).", "Our DFT code, HSE06 single point with band energies (12 atoms, 48 k-points, bands at 1 k-point): 2.8 min on 16 vCPUs (Intel Xeon).", "Our DFT code, r²SCAN DFPT Γ-point phonons, permittivity and Born charges with their ground state (12 atoms, 81 k-points, 768-point k-mesh for the field's response in a reduced basis): 26 min on 16 vCPUs (Intel Xeon).", "pydefect, finite-size charge corrections, 14 runs: 2 to 3 s each on 4 vCPUs (AMD EPYC), summing to 39 s.", "Its runs, timed or not, include those on the perfect crystal, and the semilocal search for the defect's structures."]}}